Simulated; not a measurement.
{"formula": "SrZnNi(PO4)2", "space_group": "P-1", "property": "effective masses", "method": {"name": "r²SCAN+U without spin–orbit coupling or phonons, as the bare bands' conductivity masses, averaged over each edge's carriers at 300 K", "program": "The DFT code and BoltzTraP2 26.3.1"}, "notes": ["A carrier's mass is the harmonic mean over directions.", "The distance to the next band is the least at one k-point, among the states within 0.1 eV of the edge.", "The moments are held in their order, which a real crystal may have lost at 300 K. Another order, even of nearly the same energy, can halve or double a heavy mass.", "Values are capped at 50 mₑ. A heavier mass is only rough, and the interpolation's noise can make it far too light.", "These masses can depend strongly on the U, and with the same U two codes differed by a quarter in one of our tests. Real carriers in such a crystal may hop as small polarons, which are left out.", "The remaining notes are on the crystal's structure and ground state.", "In our tests on oxides of divalent Mn or Ni, the gap in r²SCAN with a U was mostly too narrow, by up to 1.8 eV.", "r²SCAN+U can choose the wrong magnetic order, or give one to a crystal that really has none."], "caution": "Some of these results are doubtful; see the notes after them.", "structure": {"cell": {"a": 5.419, "b": 6.842, "c": 9.264, "alpha": 110.65, "beta": 101.73, "gamma": 97.95}, "sites": [["Sr", "2i", 0.2551, 0.2016, 0.4491], ["Zn", "2i", 0.4866, 0.3859, 0.144], ["Ni", "2i", 0.1381, 0.8534, 0.0607], ["P", "2i", 0.1003, 0.5758, 0.2636], ["P", "2i", 0.343, 0.0223, 0.8017], ["O", "2i", 0.122, 0.4096, 0.1017], ["O", "2i", 0.1211, 0.9523, 0.8686], ["O", "2i", 0.1591, 0.8005, 0.263], ["O", "2i", 0.1721, 0.4734, 0.7126], ["O", "2i", 0.2394, 0.9993, 0.6312], ["O", "2i", 0.3043, 0.5525, 0.3937], ["O", "2i", 0.451, 0.1171, 0.1936], ["O", "2i", 0.5015, 0.2526, 0.92]], "relaxed_in": "r²SCAN+U (U = 2.4 eV on Ni)", "starting_structure": "a calculated one from the Open Quantum Materials Database"}, "values": {"electron_mass_mₑ": "over 50", "electron_masses_by_direction_mₑ": {"at 19° from b": "over 50", "at 28° from a": "over 50", "at 7° from the normal to the ab plane": "over 50"}, "electron_density_of_states_mass_mₑ": 22, "effective_density_of_conduction_states_at_300_K_per_cm3": 2.6e+21, "distance_to_the_next_conduction_band_of_its_spin_eV": 0.07, "hole_mass_mₑ": 13, "hole_masses_by_direction_mₑ": {"at 9° from b": 6.4, "at 34° from c": 19, "at 18° from the normal to the bc plane": 34}, "hole_density_of_states_mass_mₑ": 11, "effective_density_of_valence_states_at_300_K_per_cm3": 8.8e+20, "distance_to_the_next_valence_band_of_its_spin_eV": 0.0}, "ground_state": {"method": "r²SCAN+U", "program": "dft", "energy_above_hull_meV_per_atom": 3, "magnetic_order": "antiferromagnetic"}, "notes_on_the_results": {"notes": ["Electrons: 250 mₑ at 19° from b, 870 at 28° from a and 4400 at 7° from the normal to the ab plane, with a harmonic mean of 560. Their density-of-states mass, with all bands and valleys, is 21.9 mₑ. At the edge's own wavevector, the next band of its spin lies 0.10 eV higher. Among the states within 0.1 eV of the edge, that vertical distance falls to about 0.07 eV.", "The magnetic cell is twice as large as the crystal's primitive cell. That folds the bands, so the next band can be the same one, brought from another wavevector."], "on_the_method": {"known_error": "We have no test on magnets or on bands as narrow as its electrons' and holes', whose masses depend strongly on the functional and the U, and whose real carriers often hop as small polarons."}}, "run_times": {"this_property": ["r²SCAN+U single point with band energies, 9 runs (52 atoms, 72 k-points, spin-polarised): from 69 s (bands at 2 k-points) to 4.2 min (bands at 149 k-points) on 16 vCPUs (AMD EPYC), summing to 28 min.", "BoltzTraP2, band interpolation and Boltzmann transport (52 atoms, 32 bands, 333 irreducible k-points): 10 s on 4 vCPUs (AMD EPYC).", "Together these used 7.4 vCPU-hours."]}}